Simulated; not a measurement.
{"formula": "Tl2SrMgCl6", "space_group": "R-3", "property": "refractive index and optical absorption", "method": {"name": "r²SCAN+rVV10 by independent particles, moved to HSE06's gap, without excitons, local fields, phonons or spin–orbit coupling", "program": "dft", "known_error": "In our tests on 54 crystals with direct gaps over 1.2 eV, it missed the refractive index measured below the gap by 3% on average, while Abbe numbers were about a quarter too high, and absorption near the edge was often only half the measured."}, "notes": ["The onsets share the error of HSE06's gap. In our tests on ten halides of Tl or Pb, HSE06 without spin–orbit coupling missed the measured gap by 0.3 eV on average, either way.", "In our tests on five halides of Tl or Pb, HSE06's gap with the coupling was 0.4 to 1.0 eV narrower than the measured one.", "Coordinates of k are in the reciprocal axes of the conventional cell.", "The remaining notes are on the crystal's structure and ground state.", "Without spin–orbit coupling, the gap in r²SCAN+rVV10 of a halide of Tl or Pb is typically about 10% too narrow.", "With spin–orbit coupling a gap in r²SCAN+rVV10 is usually too narrow, so it needn't be nearer the real one than the gap without."], "caution": "Some of these results are doubtful; see the notes after them.", "structure": {"cell": {"a": 7.505, "c": 17.266}, "sites": [["Tl", "6c", 0, 0, 0.2644], ["Sr", "3a", 0, 0, 0], ["Mg", "3b", 0, 0, 0.5], ["Cl", "18f", 0.032, 0.4393, 0.2493]], "relaxed_in": "r²SCAN+rVV10", "starting_structure": "a calculated one from the Alexandria database"}, "values": {"refractive_index_at_long_wavelengths": 1.84, "electronic_permittivity": 3.4, "refractive_index_at_589_nm": 1.88, "refractive_index_at_589_nm_by_polarisation": {"across c": 1.89, "along c": 1.87}, "birefringence_at_long_wavelengths": 0.019, "birefringence_at_589_nm": 0.02, "abbe_number": 30, "onset_of_direct_absorption_at_1_per_μm_eV": 5.28, "onset_above_band_gap_eV": 0.02, "onset_of_direct_absorption_at_10_per_μm_eV": 5.39, "direct_absorption_at_589_nm_per_μm": 0, "efficiency_of_an_ideal_solar_cell_0.5_μm_thick_by_direct_absorption_percent": 0.0}, "ground_state": {"method": "r²SCAN+rVV10", "program": "dft", "energy_above_hull_meV_per_atom": 42, "magnetic_order": "none"}, "notes_on_the_results": {"notes": ["Every transition is moved up by 0.63 eV, which makes the least direct gap 5.27 eV, as in HSE06. That is also its band gap.", "The transition across r²SCAN+rVV10's least direct gap, at the zone-boundary point k = (0, 0, 1.5), is allowed: its Kane energy 2|p|²/m is 2.20 eV, as a mean over polarisations (0.00 across c and 6.6 along c). That is summed over the 2 transitions within about 0.03 eV of the lowest.", "The polarisations' onsets lie close together: their spread, from where one reaches 1 per μm to where all do, is 0.07 eV.", "Up to 12 eV, the mean ε₂, smoothed by 0.1 eV, has peaks of 5.8 at 6.7 eV and 4.5 at 10.8 eV.", "Spin–orbit coupling, which is left out, narrows the least direct gap by 0.31 eV, and may move the onsets by as much."]}, "run_times": {"this_property": ["HSE06 single point with band energies (10 atoms, 3×3×3 k-mesh, bands at 4 k-points): 16 s on 16 vCPUs (Intel Xeon).", "r²SCAN+rVV10 single point with independent-particle optics (10 atoms, 4×4×4 k-mesh, 100 bands, k·p interpolation between the k-points): 35 s on 4 vCPUs (Intel Xeon).", "r²SCAN+rVV10 single point with independent-particle optics (10 atoms, 4×4×4 k-mesh, 1 k-point for the optics, 34 empty bands): 17 s on 4 vCPUs (Intel Xeon).", "Together these used 7.7 vCPU-minutes."]}}